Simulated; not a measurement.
{"formula": "Bi(BF4)3", "space_group": "P6_3/m", "property": "elastic stiffness", "method": {"name": "r²SCAN, from the stresses under strains of about 1% with the atoms relaxed, at 0 K", "program": "dft", "known_error": "In our tests of r²SCAN on semiconductors and insulators without moments, the bulk modulus was typically 6% from the measured one (167 crystals), and the shear modulus 4%, mostly too high (57)."}, "notes": ["The constants are the independent ones, in Voigt's notation, with x along a and y in the plane of a and b.", "The first three moduli are a polycrystal's, as Hill's means of Reuss's and Voigt's bounds, and they give the sound speeds and the Debye temperature. The hydrostatic bulk modulus is a single crystal's, in the limit of zero pressure. The minimum conductivity is Cahill's estimate of what vibrations alone would carry in the same solid fully disordered, at high temperature, and isn't the crystal's.", "An elastically stable crystal can still have unstable vibrations.", "The values leave out spin–orbit coupling.", "The remaining notes are on the crystal's structure and ground state.", "Without spin–orbit coupling, the gap in r²SCAN of a compound of Pb, Bi or Po can be far wider than the real one, as it is in PbTe and Bi₂Te₃.", "With spin–orbit coupling a gap in r²SCAN is usually too narrow, so it needn't be nearer the real one than the gap without."], "structure": {"cell": {"a": 8.947, "c": 5.754}, "sites": [["Bi", "2c", "1/3", "2/3", 0.25], ["B", "6h", 0.3836, 0.0923, 0.25], ["F", "6h", 0.0245, 0.4738, 0.25], ["F", "6h", 0.2123, 0.0115, 0.25], ["F", "12i", 0.2018, 0.7456, 0.5515]], "relaxed_in": "r²SCAN", "starting_structure": "a guess, made by putting other elements into another crystal's structure, and relaxing or resizing it with learned potentials"}, "values": {"bulk_modulus_GPa": 27.3, "shear_modulus_GPa": 13.7, "young_modulus_GPa": 35.3, "poisson_ratio": 0.28, "elastically_stable": true, "elastic_constants_GPa": {"C11": 31.4, "C12": 16.2, "C13": 25.0, "C33": 81.4, "C44": 22.3}, "density_g_per_cm3": 3.91, "hydrostatic_bulk_modulus_GPa": 23.8, "bulk_modulus_bounds_GPa": [23.8, 30.7], "shear_modulus_bounds_GPa": [11.8, 15.6], "universal_anisotropy_index": 1.9, "bulk_over_shear_modulus": 1.99, "young_moduli_along_x_y_z_GPa": [20.7, 20.7, 55.1], "linear_compressibilities_along_x_y_z_per_TPa": [21.5, 21.5, -0.91], "longitudinal_sound_speed_km_per_s": 3.41, "transverse_sound_speed_km_per_s": 1.87, "mean_sound_speed_km_per_s": 2.09, "debye_temperature_K": 268, "minimum_lattice_thermal_conductivity_W_per_m_K": 0.74}, "ground_state": {"method": "r²SCAN", "program": "dft", "energy_above_hull_meV_per_atom": 0, "magnetic_order": "none"}, "run_times": {"this_property": ["r²SCAN relaxation in a fixed cell for the elastic constants, 5 runs (32 atoms, 80 k-points): from 14 s (4 steps) to 44 s (5 steps) on 16 vCPUs (AMD EPYC), summing to 2.2 min."]}}